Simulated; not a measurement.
{"formula": "ZnCoP2O7", "space_group": "P-1", "property": "electric field gradients and quadrupole couplings", "method": {"name": "r²SCAN+U (U = 2.3 eV on Co)", "program": "dft", "known_error": "In our tests on 74 crystals, none a known magnet or with a U, 83 quadrupole couplings lay typically 10% from the measured ones, but small ones can be far off, and in four salts with nearly degenerate d orbitals Fe's Mössbauer splittings were mostly 1.6 to 3 times too large."}, "notes": ["The gradients are for atoms at rest. Vzz is the tensor's principal value of largest size. A coupling is the size of eQVzz/h, for the isotope's tabulated quadrupole moment Q (Stone, IAEA, INDC(NDS)-0833, 2021). A site's number counts its element's sites in the structure's order.", "The gradients are those of the magnetic state, whose order, uneven filling of the orbitals or slight distortion can give a site a gradient or an asymmetry that the structure's symmetry forbids. Where it makes a site's atoms differ, the largest is given. An NQR line leaves out the hyperfine field of that order, which would split it.", "The remaining notes are on the crystal's structure and ground state.", "In our tests on oxides, the gap in r²SCAN with a U missed measured ones by 0.5 eV on average, and was about as often too wide as too narrow.", "r²SCAN+U can choose the wrong magnetic order, or give one to a crystal that really has none."], "caution": "Some of these results are doubtful; see the notes after them.", "values": {"sites": {"Zn": {"Vzz_1e21_V_per_m2": 4.88, "asymmetry": 0.7, "isotope": "67Zn", "quadrupole_coupling_size_MHz": 14.4, "highest_NQR_line_MHz": 4.0}, "Co": {"Vzz_1e21_V_per_m2": 9.78, "asymmetry": 0.23, "Vzz_axis": "at 72° to its shortest bond (to O)", "isotope": "59Co", "quadrupole_coupling_size_MHz": 99.3, "highest_NQR_line_MHz": 21.2}, "P1": {"Vzz_1e21_V_per_m2": 4.36, "asymmetry": 0.12}, "P2": {"Vzz_1e21_V_per_m2": 7.18, "asymmetry": 0.45}, "O1": {"Vzz_1e21_V_per_m2": 8.6, "asymmetry": 0.43, "isotope": "17O", "quadrupole_coupling_size_MHz": 5.32, "highest_NQR_line_MHz": 1.54}, "O2": {"Vzz_1e21_V_per_m2": 8.88, "asymmetry": 0.9, "isotope": "17O", "quadrupole_coupling_size_MHz": 5.49, "highest_NQR_line_MHz": 1.48}, "O3": {"Vzz_1e21_V_per_m2": 9.71, "asymmetry": 0.65, "isotope": "17O", "quadrupole_coupling_size_MHz": 6.01, "highest_NQR_line_MHz": 1.69}, "O4": {"Vzz_1e21_V_per_m2": 13.1, "asymmetry": 0.4, "isotope": "17O", "quadrupole_coupling_size_MHz": 8.1, "highest_NQR_line_MHz": 2.36}, "O5": {"Vzz_1e21_V_per_m2": 8.56, "asymmetry": 0.75, "isotope": "17O", "quadrupole_coupling_size_MHz": 5.3, "highest_NQR_line_MHz": 1.46}, "O6": {"Vzz_1e21_V_per_m2": 9.69, "asymmetry": 0.87, "isotope": "17O", "quadrupole_coupling_size_MHz": 6.0, "highest_NQR_line_MHz": 1.62}, "O7": {"Vzz_1e21_V_per_m2": 9.26, "asymmetry": 0.4, "isotope": "17O", "quadrupole_coupling_size_MHz": 5.73, "highest_NQR_line_MHz": 1.67}}}, "structure": {"cell": {"a": 6.155, "b": 6.373, "c": 6.713, "alpha": 67.73, "beta": 78.72, "gamma": 81.14}, "sites": [["Zn", "2i", 0.0589, 0.2218, 0.2842], ["Co", "2i", 0.3471, 0.4009, 0.7302], ["P", "2i", 0.1485, 0.709, 0.2688], ["P", "2i", 0.41, 0.8584, 0.8263], ["O", "2i", -0.0085, 0.5783, 0.2172], ["O", "2i", 0.0298, 0.8687, 0.3853], ["O", "2i", 0.2751, 0.7176, 0.762], ["O", "2i", 0.2596, 0.8805, 0.046], ["O", "2i", 0.3263, 0.5426, 0.386], ["O", "2i", 0.366, 0.2669, 0.1043], ["O", "2i", 0.4241, 0.1006, 0.678]], "relaxed_in": "r²SCAN+U (U = 2.3 eV on Co)", "starting_structure": "a calculated one from the Materials Project"}, "ground_state": {"method": "r²SCAN+U", "program": "dft", "energy_above_hull_meV_per_atom": 18, "magnetic_order": "antiferromagnetic"}, "notes_on_the_results": {"notes": ["By Löwdin's projections, Co's d orbitals hold 7.20 electrons, and dxy + dx²−y² − (dxz + dyz)/2 − dz² is +0.28, with z along the axis of Vzz. These counts move charge from anions to cations, so they compare only between sites with like neighbours, and to about 0.03 electron. A positive imbalance makes Vzz more positive, but uneven p orbitals, which aren't counted, often outweigh it.", "Where the asymmetry is near 1, Vzz's sign and axis say little.", "The remaining notes are on the crystal's structure and ground state.", "The crystal lies 18 meV per atom above another structure of this formula, one from the Materials Project in space group P2_1/c.", "The electrons with a U may settle in several states, and this is the lowest that a search found in this cell."]}, "run_times": {"this_property": ["r²SCAN+U single point with electric field gradients (44 atoms, 84 k-points, spin-polarised): 63 s on 16 vCPUs (AMD EPYC).", "r²SCAN+U single point (44 atoms, 84 k-points, spin-polarised): 82 s on 16 vCPUs (AMD EPYC).", "Together these used 39 vCPU-minutes."]}}